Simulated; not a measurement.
{"formula": "La8NiAl2", "space_group": "C2/m", "property": "relaxed structure and formation energy", "method": {"name": "r²SCAN", "program": "dft", "known_error": "On alloys and other crystals with few anions or none in our tests, it missed measured formation enthalpies by 0.05 eV per atom and volumes by 1.5% on average. Its competing phases and elements may have used any of our builds. Put on one zero, their energies agreed within 0.13 meV per atom in nine of ten, but about one magnetic run in fifty ended in another state."}, "notes": ["A learned potential took the relaxation's first steps, and DFT finished it. No distortion of lower symmetry was looked for, except any that an order of spins or orbitals brings, so the crystal may be unstable against one.", "The hull is built from a list of measured and predicted phases of these elements, in the same method. Most of those were relaxed by a learned potential and then loosely by DFT, which in a few left the potential's cell as it was.", "In our tests the cohesive energies of 22 transition metals missed by 0.4 eV per atom on average, and a compound carries its elements' errors in proportion.", "The states at the Fermi level are averaged over about 0.1 eV.", "A label such as La1 counts that element's sites, in the structure's order.", "The formation energy is relative to double hcp La, ferromagnetic fcc Ni and fcc Al.", "Our list of phases has no other structure of this formula, so none was compared."], "values": {"formation_energy_eV_per_atom": -0.229, "energy_above_hull_meV_per_atom": 20, "cohesive_energy_eV_per_atom": 4.16, "band_gap_eV": 0.0, "states_at_fermi_level_per_eV_per_atom": 0.96, "unenhanced_sommerfeld_coefficient_mJ_per_K2_per_mol_of_atoms": 2.26, "density_g_per_cm3": 6.16, "volume_Å3_per_atom": 30.02, "magnetic_order": "none", "dimensions_of_bonding": 3, "is_polar": false, "nearest_neighbours_Å": {"La–Ni": 2.68, "La–La": 3.03, "La–Al": 3.29}, "neighbours": {"La1": "1 Ni at 2.68 Å, 7 La at 3.28 to 3.96 Å and 2 Al at 3.40 Å", "La2": "1 Ni at 3.06 Å, 7 La at 3.20 to 3.80 Å and 3 Al (2 at 3.29 and 1 at 3.42 Å)", "La3": "10 La at 3.20 to 4.19 Å and 4 Al (1 at 3.35, 2 at 3.39 and 1 at 3.66 Å)", "La4": "8 La (3 at 3.03 to 3.28 and 5 at 3.74 to 4.10 Å), 2 Ni at 3.12 Å and 2 Al at 3.45 and 3.78 Å", "Ni": "8 La (2 at 2.68, 2 at 3.06 and 4 at 3.12 Å, the nearest two 180° apart) [distorted cube]", "Al": "11 La at 3.29 to 3.78 Å"}, "lowest_mixture_of_other_formulas": [{"formula": "La3Al", "space_group": "P6_3/mmc", "share_of_atoms": 0.699, "formation_energy_eV_per_atom": -0.259, "structure_is_from": "the Materials Project"}, {"formula": "La7Ni3", "space_group": "P6_3mc", "share_of_atoms": 0.28, "formation_energy_eV_per_atom": -0.2, "structure_is_from": "the Materials Project"}, {"formula": "LaNiAl", "space_group": "C2/m", "share_of_atoms": 0.021, "formation_energy_eV_per_atom": -0.532, "structure_is_from": "OQMD"}], "energy_above_that_mixture_meV_per_atom": 20}, "structure": {"cell": {"a": 18.906, "b": 5.447, "c": 6.852, "beta": 110.64}, "sites": [["La", "4i", 0.0903, 0, 0.4023], ["La", "4i", 0.1514, 0, 0.9307], ["La", "4i", 0.2855, 0, 0.7476], ["La", "4i", 0.4937, 0, 0.2141], ["Ni", "2a", 0, 0, 0], ["Al", "4i", 0.3268, 0, 0.3109]], "relaxed_in": "r²SCAN", "before_relaxation": {"source": "a calculated one from the Alexandria database", "space_group": "C2/m", "cell": {"a": 18.824, "b": 5.39, "c": 6.889, "beta": 109}, "sites": [["La", "4i", 0.0909, 0, 0.4176], ["La", "4i", 0.1522, 0, 0.9403], ["La", "4i", 0.2879, 0, 0.7345], ["La", "4i", 0.4902, 0, 0.2135], ["Ni", "2a", 0, 0, 0], ["Al", "4i", 0.3242, 0, 0.2997]]}}, "notes_on_the_results": {"notes": ["The relaxed crystal is itself among the listed phases, one from Alexandria.", "No lower state came from starting with parallel or opposed spins."]}, "run_times": {"relaxation_and_ground_state": ["The learned potential PET-OMat, first guess at the structure, which DFT may not use (11 atoms): 9 s on 4 vCPUs (AMD EPYC).", "r²SCAN single point, 2 runs (11 atoms): 20 s (120 k-points, light settings) and 32 s (36 k-points, spin-polarised) on 4 vCPUs (AMD EPYC).", "r²SCAN single point, 19 runs (11 atoms): from 13 s to 22 s (both of those: 120 k-points, spin-polarised, light settings) on 16 vCPUs (AMD EPYC), summing to 5.3 min.", "r²SCAN relaxation (11 atoms, 144 k-points, 7 steps): 27 s on 16 vCPUs (AMD EPYC).", "r²SCAN single point with band energies (11 atoms, 144 k-points, bands at 180 k-points): 27 s on 16 vCPUs (AMD EPYC).", "Together these used 1.7 vCPU-hours."]}}